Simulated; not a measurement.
{"formula": "Sc2Mg2Pd", "space_group": "I4/mmm", "property": "orbital make-up of the electronic states", "method": {"name": "r²SCAN, with Löwdin's projections of the states", "program": "our DFT code", "known_error": "In our tests on 61 crystals, our DFT code and VASP agreed within 0.05 eV on a centre and 1 point on a share nine times in ten, but another choice of orbitals often changes a share by 10 to 60% of itself, and typically moves a centre by 0.1 eV, or by 0.3 for an early metal's d and 0.7 for a metal's p."}, "notes": ["Our DFT code projects the states on free atoms' orbitals, made orthogonal by Löwdin's method, and our own script averages over energy, so counts and shares are approximate.", "A shell's centre is the mean energy of the middle 80% of its filled states, over all its element's atoms, and its marks are the means around their 10% and 90% points. Its count includes its share of the bonds, so a formally empty shell has one too.", "Energies are from the Fermi level, and states are counted down to −12 eV, or −17 for Sc 3d. A shell may have gaps between its marks, so its centre is a mean and needn't be a level. Weight in a distant band can pull a mark far out, and the centre too.", "Densities of states are of both spins, and are converged to about 5%, except beside narrow peaks and in dips. Those at the Fermi level are averaged over about 0.1 eV, so beside a steep edge they take in its tail.", "The rest of the states lies in shells that aren't named, such as most elements' outer s, or in no orbital, as between the atoms. Most metals' empty p shells aren't projected on, so their neighbours' counts and shares take in part of that weight.", "The d shell of Sc is wide enough to take in part of the neighbours' states, so its weight in the filled states and at the Fermi level can be too high."], "values": {"filled_shells": {"Sc 3d": {"electrons_per_atom": 1.9, "centre_eV": -1.7, "lower_mark_eV": -4.1, "upper_mark_eV": -0.2}, "Pd 4d": {"electrons_per_atom": 9.3, "centre_eV": -3.76, "lower_mark_eV": -4.5, "upper_mark_eV": -2.7}}, "states_at_the_fermi_level_per_eV_per_atom": 0.46, "mean_states_per_eV_per_atom_in_ranges_from_the_fermi_level": {"−1.5 to 0 eV": 0.59, "−0.3 to 0 eV": 0.62, "0 to 0.3 eV": 0.51, "0 to 1.5 eV": 1.05}, "shares_at_the_fermi_level_percent": {"Sc 3d": 58, "Pd 4d": 8, "the rest": 34}, "states_at_the_fermi_level_per_eV_per_atom_of_its_element": {"Sc 3d": 0.67, "Pd 4d": 0.17}}, "structure": {"cell": {"a": 3.321, "c": 19.149}, "sites": [["Sc", "4e", 0, 0, 0.4171], ["Mg", "4e", 0, 0, 0.1985], ["Pd", "2a", 0, 0, 0]], "relaxed_in": "r²SCAN", "starting_structure": "a calculated one from the Alexandria database"}, "ground_state": {"method": "r²SCAN", "program": "our DFT code", "energy_above_hull_meV_per_atom": 23, "magnetic_order": "none"}, "notes_on_the_results": {"notes": ["Within 1.5 eV of the Fermi level the density of states, per eV and atom and averaged over about 0.1 eV, is highest (1.71) at the upper end of that range. Within 1.5 eV of the Fermi level it is lowest (0.43) at the lower end of that range."]}, "run_times": {"this_property": ["Our DFT code, r²SCAN single point with density of states (5 atoms, 11×11×11 k-mesh, 20×20×20 k-mesh for the density of states): 14 s on 16 vCPUs (AMD EPYC)."]}}